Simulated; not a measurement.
{"formula": "V5Rh6Ga", "space_group": "Immm", "property": "orbital make-up of the electronic states", "method": {"name": "r²SCAN, with Löwdin's projections of the states", "program": "our DFT code", "known_error": "In our tests on 61 crystals, our DFT code and VASP agreed within 0.05 eV on a centre and 1 point on a share nine times in ten, but another choice of orbitals often changes a share by 10 to 60% of itself, and typically moves a centre by 0.1 eV, or by 0.3 for an early metal's d and 0.7 for a metal's p."}, "notes": ["Our DFT code projects the states on free atoms' orbitals, made orthogonal by Löwdin's method, and our own script averages over energy, so counts and shares are approximate.", "A shell's centre is the mean energy of the middle 80% of its filled states, over all its element's atoms, and its marks are the means around their 10% and 90% points. Its count includes its share of the bonds, so a formally empty shell has one too.", "Energies are from the Fermi level, and states are counted down to −12 eV, or −17 for V 3d, Ga 4s and Ga 4p. A shell may have gaps between its marks, so its centre is a mean and needn't be a level. Weight in a distant band can pull a mark far out, and the centre too.", "Densities of states are of both spins, and are converged to about 5%, except beside narrow peaks and in dips. Those at the Fermi level are averaged over about 0.1 eV, so beside a steep edge they take in its tail.", "The rest of the states lies in shells that aren't named, such as most elements' outer s, or in no orbital, as between the atoms. Most metals' empty p shells aren't projected on, so their neighbours' counts and shares take in part of that weight.", "The remaining notes are on the crystal's structure and ground state.", "r²SCAN can give a metal moments that are too large, or that the real one lacks, and can choose the wrong order."], "caution": "The crystal's structure or ground state is in some doubt; see the notes after the results.", "structure": {"cell": {"a": 3.993, "b": 6.957, "c": 11.701}, "sites": [["V", "2a", 0, 0, 0], ["V", "4i", 0, 0, 0.3124], ["V", "4j", 0.5, 0, 0.146], ["Rh", "4h", 0, 0.2247, 0.5], ["Rh", "8l", 0, 0.2669, 0.1692], ["Ga", "2d", 0.5, 0, 0.5]], "relaxed_in": "r²SCAN", "starting_structure": "a calculated one from the Alexandria database"}, "values": {"filled_shells": {"V 3d": {"electrons_per_atom": 3.8, "centre_eV": -2.14, "lower_mark_eV": -4.7, "upper_mark_eV": -0.4}, "Rh 4d": {"electrons_per_atom": 8.3, "centre_eV": -3.29, "lower_mark_eV": -5.0, "upper_mark_eV": -1.4}, "Ga 4s": {"electrons_per_atom": 1.2, "centre_eV": -7.61, "lower_mark_eV": -9.1, "upper_mark_eV": -1.8}, "Ga 4p": {"electrons_per_atom": 2.4, "centre_eV": -3.9, "lower_mark_eV": -6.1, "upper_mark_eV": -0.8}}, "states_at_the_fermi_level_per_eV_per_atom": 0.42, "mean_states_per_eV_per_atom_in_ranges_from_the_fermi_level": {"−1.5 to 0 eV": 0.89, "−0.3 to 0 eV": 0.51, "0 to 0.3 eV": 0.5, "0 to 1.5 eV": 1.19}, "shares_at_the_fermi_level_percent": {"V 3d": 63, "Rh 4d": 26, "Ga 4p": 2, "Ga 4s": 1, "the rest": 8}, "states_at_the_fermi_level_per_eV_per_atom_of_its_element": {"V 3d": 0.63, "Rh 4d": 0.22, "Ga 4s": 0.034, "Ga 4p": 0.12}}, "ground_state": {"method": "r²SCAN", "program": "our DFT code", "energy_above_hull_meV_per_atom": 0, "magnetic_order": "antiferromagnetic", "kind_of_order_is_decided_in_this_method": false}, "notes_on_the_results": {"notes": ["Within 1.5 eV of the Fermi level the density of states, per eV and atom and averaged over about 0.1 eV, is highest (1.69) at +0.85 eV. Within 1.5 eV of the Fermi level it is lowest (0.42) at the Fermi level.", "The remaining notes are on the crystal's structure and ground state.", "The magnetic order is undecided, since the lowest states are too close to rank with confidence."]}, "run_times": {"this_property": ["Our DFT code, r²SCAN single point with density of states (24 atoms, 9×9×9 k-mesh, 17×17×17 k-mesh for the density of states, spin-polarised): 17 min on 16 vCPUs (AMD EPYC)."]}}